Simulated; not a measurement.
{"formula": "Tl5I3Br2", "space_group": "C2/m", "property": "effective masses", "method": {"name": "r²SCAN+rVV10 without spin–orbit coupling or phonons, as the bare bands' conductivity masses, averaged over each edge's carriers at 300 K", "program": "The DFT code and BoltzTraP2 26.3.1", "known_error": "Without spin–orbit coupling, masses in compounds of Tl, Pb, Bi, Po or At can be far off, and in our tests on two lead chalcogenides were about four times the measured ones or more."}, "notes": ["A carrier's mass is the harmonic mean over directions.", "The distance to the next band is the least at one k-point, among the states within 0.1 eV of the edge.", "Spin–orbit coupling on its heavy atoms can change the masses markedly.", "Coordinates of k are in the reciprocal axes of the conventional cell.", "The remaining notes are on the crystal's structure and ground state.", "Without spin–orbit coupling, the gap in r²SCAN+rVV10 of a halide of Tl or Pb is typically about 10% too narrow.", "With spin–orbit coupling a gap in r²SCAN+rVV10 is usually too narrow, so it needn't be nearer the real one than the gap without."], "values": {"electron_mass_mₑ": 0.33, "electron_masses_by_direction_mₑ": {"at 15° from [10−1]": 0.35, "across that direction": 0.32}, "electron_density_of_states_mass_mₑ": 0.56, "effective_density_of_conduction_states_at_300_K_per_cm3": 1.1e+19, "conduction_bottom_at": "zone-boundary point k = (1, 0, −0.5)", "distance_to_the_next_conduction_band_eV": 0.88, "hole_mass_mₑ": 0.43, "hole_masses_by_direction_mₑ": {"along b": 0.4, "at 6° from c": 0.44, "at 6° from the normal to the bc plane": 0.45}, "hole_density_of_states_mass_mₑ": 0.77, "effective_density_of_valence_states_at_300_K_per_cm3": 1.7e+19, "valence_top_at": "zone-boundary point k = (0, 0, 0.5)", "distance_to_the_next_valence_band_eV": 0.44}, "structure": {"cell": {"a": 16.024, "b": 4.85, "c": 11.555, "beta": 118.93}, "sites": [["Tl", "2a", 0, 0, 0], ["Tl", "4i", 0.1942, 0, 0.8185], ["Tl", "4i", 0.4039, 0, 0.6147], ["I", "2c", 0, 0, 0.5], ["I", "4i", 0.2118, 0, 0.2991], ["Br", "4i", 0.4042, 0, 0.092]], "relaxed_in": "r²SCAN+rVV10", "starting_structure": "a calculated one from the Alexandria database"}, "ground_state": {"method": "r²SCAN+rVV10", "program": "dft", "energy_above_hull_meV_per_atom": 27, "magnetic_order": "none"}, "run_times": {"this_property": ["r²SCAN+rVV10 single point with band energies, 6 runs (10 atoms, 30 k-points): from 8 s (bands at 259 k-points) to 28 s (bands at 320 k-points) on 16 vCPUs, summing to 1.8 min.", "BoltzTraP2, band interpolation and Boltzmann transport (10 atoms, 3 bands, 785 irreducible k-points): 20 s on 4 vCPUs (AMD EPYC).", "Together these used 30 vCPU-minutes."]}}